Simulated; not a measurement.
{"formula": "Rb2BaH4", "space_group": "I-42d", "property": "relaxed structure and formation energy", "method": {"name": "r²SCAN", "program": "dft", "known_error": "On compounds other than oxides and halides in our tests, it missed measured formation enthalpies by 0.06 eV per atom and volumes by 1.6% on average. Its competing phases and elements may have used any of our builds. Put on one zero, their energies agreed within 0.13 meV per atom in nine of ten, but about one magnetic run in fifty ended in another state."}, "notes": ["A learned potential took the relaxation's first steps, and DFT finished it. No distortion of lower symmetry was looked for, except any that an order of spins or orbitals brings, so the crystal may be unstable against one.", "The hull is built from a list of measured and predicted phases of these elements, in the same method. Most of those were relaxed by a learned potential and then loosely by DFT, which in a few left the potential's cell as it was.", "The formation energy leaves out zero-point energy, which matters with so much hydrogen.", "The formation energy is relative to bcc Rb, bcc Ba and H₂ molecules.", "The gap in r²SCAN is typically 20 to 30% too narrow, by our tests."], "values": {"formation_energy_eV_per_atom": -0.39, "energy_above_hull_meV_per_atom": 29, "cohesive_energy_eV_per_atom": 2.23, "band_gap_eV": 3.24, "gap_is_direct": false, "least_direct_gap_eV": 3.33, "density_g_per_cm3": 3.45, "volume_Å3_per_atom": 21.45, "magnetic_order": "none", "dimensions_of_bonding": 3, "is_polar": false, "nearest_neighbours_Å": {"Ba–H": 2.78, "Rb–H": 2.85}, "neighbours": {"Rb": "8 H at 2.85 to 3.06 Å", "Ba": "8 H (4 at 2.78 and 4 at 2.84 Å)", "H": "2 Ba at 2.78 and 2.84 Å and 4 Rb at 2.85 to 3.06 Å"}, "shortest_distances_of_other_pairs_Å": {"Rb–Rb": 3.89, "Rb–Ba": 3.92}, "lowest_mixture_of_other_formulas": [{"formula": "RbH", "space_group": "Fm-3m", "share_of_atoms": 0.571, "formation_energy_eV_per_atom": -0.257, "structure_is_from": "the Materials Project"}, {"formula": "BaH2", "space_group": "Pnma", "share_of_atoms": 0.429, "formation_energy_eV_per_atom": -0.637, "structure_is_from": "the Materials Project"}], "energy_above_that_mixture_meV_per_atom": 29}, "structure": {"cell": {"a": 8.425, "c": 8.461}, "sites": [["Rb", "8d", 0.3886, 0.25, 0.125], ["Ba", "4a", 0, 0, 0], ["H", "16e", 0.067, 0.1782, 0.2771]], "relaxed_in": "r²SCAN", "before_relaxation": {"source": "a calculated one, made by putting other elements into a structure from the Materials Project or the Crystallography Open Database and relaxing it with the learned potential PET-OMat", "space_group": "I-42d", "cell": {"a": 8.475, "c": 8.549}, "sites": [["Rb", "8d", 0.3879, 0.25, 0.125], ["Ba", "4a", 0, 0, 0], ["H", "16e", 0.0659, 0.1782, 0.2767]]}}, "notes_on_the_results": {"notes": ["Through its 8 H, Ba shares edges with 4 Ba. That count leaves out Rb.", "Another structure of this formula, one built by analogy in space group I4/mmm, lies 85 meV per atom above the crystal.", "No moments survive from a start with parallel spins.", "The band gap is indirect, from the zone-boundary point k = (0, 0, 1) to a point near k = (0.4, 0, 0). The least direct gap lies at a point near k = (0.42, 0, 0). Here k is in the reciprocal axes of the conventional cell."]}, "run_times": {"relaxation_and_ground_state": ["The learned potential PET-MAD, first guess at the structure, which DFT may not use (14 atoms): 12 s on 4 vCPUs (AMD EPYC).", "r²SCAN single point, 2 runs (14 atoms): 11 s (5×5×5 k-mesh) and 15 s (32 k-points, spin-polarised) on 4 vCPUs (Intel Xeon).", "r²SCAN relaxation (14 atoms, 32 k-points, 4 steps): 14 s on 4 vCPUs (Intel Xeon).", "r²SCAN single point with band energies, 2 runs (14 atoms, 32 k-points): 17 s (bands at 25 k-points) and 18 s (bands at 39 k-points) on 4 vCPUs (Intel Xeon).", "Together these used 5.8 vCPU-minutes."]}}